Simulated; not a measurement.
{"series": "Te on N in InN", "what_changes": "the dopant's concentration, and with it the shape of its ordered array", "about": "These values are gathered from the members' own records, and the series may have further members that aren't given here. A pair of members is compared in the methods that have both. The methods disagree on it if two put it in opposite orders, each by more than any stated margin, and it's otherwise too close to tell if one is within that margin. Signs are counted likewise. A percentage is null where the mean size is within the margin. Agreement between methods doesn't show that they're right.", "quantities": [{"quantity": "free electrons for each dopant, with holes negative", "methods_and_checks": ["Plane-wave PAW calculations in VASP 6.6.1 (our patched build) of ordered supercells with the undoped lattice, on r²SCAN's structures (with rVV10 in a layered host), with no spin–orbit coupling. Our own script unfolds their bands onto the host's."], "members": [{"member": "1.39% of the N sites (4.5×10²⁰ cm⁻³)", "note": "In r²SCAN a band edge isn't well defined.", "r²SCAN": 1.0, "TASK": 1.0, "LAK": 1.0}, {"member": "2.78% of the N sites (8.9×10²⁰ cm⁻³)", "note": "In r²SCAN a band edge isn't well defined.", "HSE06": 1.0, "r²SCAN": 1.0, "TASK": 1.0, "LAK": 1.0}, {"member": "6.25% of the N sites (2.0×10²¹ cm⁻³)", "note": "In r²SCAN a band edge isn't well defined.", "HSE06": 1.0, "r²SCAN": 1.0, "TASK": 1.0, "LAK": 1.0}], "agreement": {"margin": 0.15, "all methods": {"on_each_member's_sign": {"agree": 3, "disagree": 0}, "on_each_pair's_order": {"agree": 0, "disagree": 0, "too_close_to_tell": 3}}, "TASK against r²SCAN": {"on_each_member's_sign": {"agree": 3, "disagree": 0}, "on_each_pair's_order": {"agree": 0, "disagree": 0, "too_close_to_tell": 3}, "mean_difference": 0.0, "mean_absolute_difference_as_percent_of_the_mean_size": 0.0, "mean_absolute_difference_in_changes_between_members_as_percent_of_their_mean_size": null}, "LAK against r²SCAN": {"on_each_member's_sign": {"agree": 3, "disagree": 0}, "on_each_pair's_order": {"agree": 0, "disagree": 0, "too_close_to_tell": 3}, "mean_difference": 0.0, "mean_absolute_difference_as_percent_of_the_mean_size": 0.0, "mean_absolute_difference_in_changes_between_members_as_percent_of_their_mean_size": null}, "HSE06 against r²SCAN": {"on_each_member's_sign": {"agree": 2, "disagree": 0}, "on_each_pair's_order": {"agree": 0, "disagree": 0, "too_close_to_tell": 1}, "mean_difference": 0.0, "mean_absolute_difference_as_percent_of_the_mean_size": 0.0, "mean_absolute_difference_in_changes_between_members_as_percent_of_their_mean_size": null}}}, {"quantity": "the change in the gap between the host's band edges, at the undoped lattice, in eV", "methods_and_checks": ["Plane-wave PAW calculations in VASP 6.6.1 (our patched build) of ordered supercells with the undoped lattice, on r²SCAN's structures (with rVV10 in a layered host), with no spin–orbit coupling. Our own script unfolds their bands onto the host's. None of these functionals has the carriers' dynamical screening, which narrows a real doped crystal's gap, and only the hybrid has part of their exchange. The gap's narrowing by carriers missed our check: for Si in β-Ga₂O₃ and Zn in GaAs, HSE06 gave only about 12% of that inferred from measurements, and the meta-GGAs about 5%. For 11 isovalent dopants in tetrahedral hosts and In₂O₃, HSE06's change of gap, with the lattice free, always had the measured sign, and a median error of 0.02 eV, or 18% (15 to 34% in the meta-GGAs). It missed our check on the differences between one host's dopants. The array's shape matters. For 147 dopants in two shapes of cell, scaled to one concentration, r²SCAN's change of gap differed by a median of 0.012 eV (28% of it), and for one in ten by over 0.04 eV, or more than its own size. The edges are the host's own, at Γ and at Γ, and each is the mean of any states that the dopant splits, at one k-point of the cell. Its own states, a split-off one or another valley may lie further into the gap."], "members": [{"member": "1.39% of the N sites (4.5×10²⁰ cm⁻³)", "note": "In r²SCAN a band edge isn't well defined.", "TASK": -0.011, "LAK": 0.007}, {"member": "2.78% of the N sites (8.9×10²⁰ cm⁻³)", "note": "In r²SCAN a band edge isn't well defined.", "HSE06": -0.097, "TASK": -0.047, "LAK": -0.016}, {"member": "6.25% of the N sites (2.0×10²¹ cm⁻³)", "note": "In r²SCAN a band edge isn't well defined.", "HSE06": -0.421, "TASK": -0.319, "LAK": -0.246}], "agreement": {"margin": 0.01, "all methods": {"on_each_member's_sign": {"agree": 2, "disagree": 0, "too_close_to_tell": 1}, "on_each_pair's_order": {"agree": 3, "disagree": 0}}, "LAK against TASK": {"on_each_member's_sign": {"agree": 2, "disagree": 0, "too_close_to_tell": 1}, "on_each_pair's_order": {"agree": 3, "disagree": 0}, "mean_difference": 0.0407, "mean_absolute_difference_as_percent_of_the_mean_size": 32.4, "mean_absolute_difference_in_changes_between_members_as_percent_of_their_mean_size": 17.9}, "HSE06 against TASK": {"on_each_member's_sign": {"agree": 2, "disagree": 0}, "on_each_pair's_order": {"agree": 1, "disagree": 0}, "mean_difference": -0.076, "mean_absolute_difference_as_percent_of_the_mean_size": 41.5, "mean_absolute_difference_in_changes_between_members_as_percent_of_their_mean_size": 19.1}}}, {"quantity": "the Fermi level's depth into the conduction band, in eV", "methods_and_checks": ["Plane-wave PAW calculations in VASP 6.6.1 (our patched build) of ordered supercells with the undoped lattice, on r²SCAN's structures (with rVV10 in a layered host), with no spin–orbit coupling. Our own script unfolds their bands onto the host's. The rise of the absorption edge, or of the Fermi level over the valence edge, missed our check: for 10 donors in oxides and GaN, HSE06's was always above the measured one, by a median of 0.24 eV, or 82%, and the meta-GGAs' by 0.23 to 0.29 eV. It had the right order in 39 of the 41 pairs of one lab's samples that differ by over 0.05 eV. Between two shapes of cell, for 120 donors and acceptors in r²SCAN, the dopant's effect on the Fermi level differed by a median of 0.006 eV (2% of its depth), and for one in ten by over 0.04 eV (9%). Its effect on the mass differed by under 4% of the mass for nine in ten."], "members": [{"member": "1.39% of the N sites (4.5×10²⁰ cm⁻³)", "note": "In r²SCAN a band edge isn't well defined.", "TASK": 1.171, "LAK": 1.171}, {"member": "2.78% of the N sites (8.9×10²⁰ cm⁻³)", "note": "In r²SCAN a band edge isn't well defined.", "HSE06": 1.573, "TASK": 1.522, "LAK": 1.5}, {"member": "6.25% of the N sites (2.0×10²¹ cm⁻³)", "note": "In r²SCAN a band edge isn't well defined.", "HSE06": 2.055, "TASK": 1.963, "LAK": 1.917}], "agreement": {"margin": 0.03, "all methods": {"on_each_member's_sign": {"agree": 3, "disagree": 0}, "on_each_pair's_order": {"agree": 3, "disagree": 0}}, "LAK against TASK": {"on_each_member's_sign": {"agree": 3, "disagree": 0}, "on_each_pair's_order": {"agree": 3, "disagree": 0}, "mean_difference": -0.0227, "mean_absolute_difference_as_percent_of_the_mean_size": 1.5, "mean_absolute_difference_in_changes_between_members_as_percent_of_their_mean_size": 5.8}, "HSE06 against TASK": {"on_each_member's_sign": {"agree": 2, "disagree": 0}, "on_each_pair's_order": {"agree": 1, "disagree": 0}, "mean_difference": 0.0715, "mean_absolute_difference_as_percent_of_the_mean_size": 4.1, "mean_absolute_difference_in_changes_between_members_as_percent_of_their_mean_size": 9.3}}}, {"quantity": "the electrons' optical mass, in free electron masses", "methods_and_checks": ["Plane-wave PAW calculations in VASP 6.6.1 (our patched build) of ordered supercells with the undoped lattice, on r²SCAN's structures (with rVV10 in a layered host), with no spin–orbit coupling. Our own script unfolds their bands onto the host's. The masses missed our check against measured plasma energies: for 10 pairs of host and dopant, HSE06's median error was 32%, and the meta-GGAs' 19 to 34%. In HSE06, Mo in In₂O₃ got no mass, and counts as a miss. P in Ge was within 1%, Sn in In₂O₃ about 10% too light, C in GaAs 45% too heavy, and Nb in SrTiO₃ 65% too light. Two labs' masses for Al in ZnO themselves differ by a factor of 1.8. Between two shapes of cell, for 120 donors and acceptors in r²SCAN, the dopant's effect on the Fermi level differed by a median of 0.006 eV (2% of its depth), and for one in ten by over 0.04 eV (9%). Its effect on the mass differed by under 4% of the mass for nine in ten."], "members": [{"member": "1.39% of the N sites (4.5×10²⁰ cm⁻³)", "note": "In r²SCAN a band edge isn't well defined.", "r²SCAN": 0.334, "TASK": 0.308, "LAK": 0.326}, {"member": "2.78% of the N sites (8.9×10²⁰ cm⁻³)", "note": "In r²SCAN a band edge isn't well defined.", "HSE06": 0.381, "r²SCAN": 0.427, "TASK": 0.392, "LAK": 0.414}, {"member": "6.25% of the N sites (2.0×10²¹ cm⁻³)", "note": "In r²SCAN a band edge isn't well defined.", "HSE06": 0.523, "r²SCAN": 0.59, "TASK": 0.543, "LAK": 0.572}], "agreement": {"margin": 0.04, "all methods": {"on_each_member's_sign": {"agree": 3, "disagree": 0}, "on_each_pair's_order": {"agree": 3, "disagree": 0}}, "TASK against r²SCAN": {"on_each_member's_sign": {"agree": 3, "disagree": 0}, "on_each_pair's_order": {"agree": 3, "disagree": 0}, "mean_difference": -0.036, "mean_absolute_difference_as_percent_of_the_mean_size": 8.0, "mean_absolute_difference_in_changes_between_members_as_percent_of_their_mean_size": 8.2}, "LAK against r²SCAN": {"on_each_member's_sign": {"agree": 3, "disagree": 0}, "on_each_pair's_order": {"agree": 3, "disagree": 0}, "mean_difference": -0.013, "mean_absolute_difference_as_percent_of_the_mean_size": 2.9, "mean_absolute_difference_in_changes_between_members_as_percent_of_their_mean_size": 3.9}, "HSE06 against r²SCAN": {"on_each_member's_sign": {"agree": 2, "disagree": 0}, "on_each_pair's_order": {"agree": 1, "disagree": 0}, "mean_difference": -0.0565, "mean_absolute_difference_as_percent_of_the_mean_size": 11.1, "mean_absolute_difference_in_changes_between_members_as_percent_of_their_mean_size": 12.9}}}, {"quantity": "the electrons' optical mass over that of the undoped host's rigid bands with as many, less one, in %", "methods_and_checks": ["Plane-wave PAW calculations in VASP 6.6.1 (our patched build) of ordered supercells with the undoped lattice, on r²SCAN's structures (with rVV10 in a layered host), with no spin–orbit coupling. Our own script unfolds their bands onto the host's. Between two shapes of cell, for 120 donors and acceptors in r²SCAN, the dopant's effect on the Fermi level differed by a median of 0.006 eV (2% of its depth), and for one in ten by over 0.04 eV (9%). Its effect on the mass differed by under 4% of the mass for nine in ten."], "members": [{"member": "1.39% of the N sites (4.5×10²⁰ cm⁻³)", "note": "In r²SCAN a band edge isn't well defined.", "r²SCAN": 0.0, "TASK": 0.0, "LAK": 0.0}, {"member": "2.78% of the N sites (8.9×10²⁰ cm⁻³)", "note": "In r²SCAN a band edge isn't well defined.", "HSE06": -1.0, "r²SCAN": 0.0, "TASK": 0.0, "LAK": 0.0}, {"member": "6.25% of the N sites (2.0×10²¹ cm⁻³)", "note": "In r²SCAN a band edge isn't well defined.", "HSE06": 0.0, "r²SCAN": 2.0, "TASK": 4.0, "LAK": 3.0}], "agreement": {"margin": 8.0, "all methods": {"on_each_member's_sign": {"agree": 0, "disagree": 0, "too_close_to_tell": 3}, "on_each_pair's_order": {"agree": 0, "disagree": 0, "too_close_to_tell": 3}}, "TASK against r²SCAN": {"on_each_member's_sign": {"agree": 0, "disagree": 0, "too_close_to_tell": 3}, "on_each_pair's_order": {"agree": 0, "disagree": 0, "too_close_to_tell": 3}, "mean_difference": 0.667, "mean_absolute_difference_as_percent_of_the_mean_size": null, "mean_absolute_difference_in_changes_between_members_as_percent_of_their_mean_size": null}, "LAK against r²SCAN": {"on_each_member's_sign": {"agree": 0, "disagree": 0, "too_close_to_tell": 3}, "on_each_pair's_order": {"agree": 0, "disagree": 0, "too_close_to_tell": 3}, "mean_difference": 0.333, "mean_absolute_difference_as_percent_of_the_mean_size": null, "mean_absolute_difference_in_changes_between_members_as_percent_of_their_mean_size": null}, "HSE06 against r²SCAN": {"on_each_member's_sign": {"agree": 0, "disagree": 0, "too_close_to_tell": 2}, "on_each_pair's_order": {"agree": 0, "disagree": 0, "too_close_to_tell": 1}, "mean_difference": -1.5, "mean_absolute_difference_as_percent_of_the_mean_size": null, "mean_absolute_difference_in_changes_between_members_as_percent_of_their_mean_size": null}}}, {"quantity": "the rise of the vertical absorption edge with electrons, at the undoped lattice, in eV", "methods_and_checks": ["Plane-wave PAW calculations in VASP 6.6.1 (our patched build) of ordered supercells with the undoped lattice, on r²SCAN's structures (with rVV10 in a layered host), with no spin–orbit coupling. Our own script unfolds their bands onto the host's. None of these functionals has the carriers' dynamical screening, which narrows a real doped crystal's gap, and only the hybrid has part of their exchange. The rise of the absorption edge, or of the Fermi level over the valence edge, missed our check: for 10 donors in oxides and GaN, HSE06's was always above the measured one, by a median of 0.24 eV, or 82%, and the meta-GGAs' by 0.23 to 0.29 eV. It had the right order in 39 of the 41 pairs of one lab's samples that differ by over 0.05 eV."], "members": [{"member": "1.39% of the N sites (4.5×10²⁰ cm⁻³)", "note": "In r²SCAN a band edge isn't well defined.", "r²SCAN": 1.351, "TASK": 1.263, "LAK": 1.274}, {"member": "2.78% of the N sites (8.9×10²⁰ cm⁻³)", "note": "In r²SCAN a band edge isn't well defined.", "HSE06": 1.643, "r²SCAN": 1.703, "TASK": 1.635, "LAK": 1.636}, {"member": "6.25% of the N sites (2.0×10²¹ cm⁻³)", "note": "In r²SCAN a band edge isn't well defined.", "HSE06": 1.918, "r²SCAN": 2.008, "TASK": 1.915, "LAK": 1.93}], "agreement": {"margin": 0.03, "all methods": {"on_each_member's_sign": {"agree": 3, "disagree": 0}, "on_each_pair's_order": {"agree": 3, "disagree": 0}}, "TASK against r²SCAN": {"on_each_member's_sign": {"agree": 3, "disagree": 0}, "on_each_pair's_order": {"agree": 3, "disagree": 0}, "mean_difference": -0.083, "mean_absolute_difference_as_percent_of_the_mean_size": 4.9, "mean_absolute_difference_in_changes_between_members_as_percent_of_their_mean_size": 3.8}, "LAK against r²SCAN": {"on_each_member's_sign": {"agree": 3, "disagree": 0}, "on_each_pair's_order": {"agree": 3, "disagree": 0}, "mean_difference": -0.074, "mean_absolute_difference_as_percent_of_the_mean_size": 4.4, "mean_absolute_difference_in_changes_between_members_as_percent_of_their_mean_size": 1.7}, "HSE06 against r²SCAN": {"on_each_member's_sign": {"agree": 2, "disagree": 0}, "on_each_pair's_order": {"agree": 1, "disagree": 0}, "mean_difference": -0.075, "mean_absolute_difference_as_percent_of_the_mean_size": 4.0, "mean_absolute_difference_in_changes_between_members_as_percent_of_their_mean_size": 9.8}}}, {"quantity": "the lattice's mean linear strain over the dopants' density, in Å³", "methods_and_checks": ["r²SCAN in VASP 6.6.1 (our patched build): the stress of an ordered supercell, relaxed at the undoped lattice, over the host's stiffness. Against measured lattices, for 17 dopants in Si, Ge, diamond, GaAs, GaSb and two oxides, the median error in the strain over the dopants' density was 0.25 Å³, or 9%, with every sign right, which passed our check. In those oxides, Nb's in SrTiO₃ was 1% too large, and Sn's in In₂O₃ 37% too small. It has no layered host."], "members": [{"member": "1.39% of the N sites (4.5×10²⁰ cm⁻³)", "note": "In r²SCAN a band edge isn't well defined.", "r²SCAN": 9.6}, {"member": "2.78% of the N sites (8.9×10²⁰ cm⁻³)", "note": "In r²SCAN a band edge isn't well defined.", "r²SCAN": 9.68}, {"member": "6.25% of the N sites (2.0×10²¹ cm⁻³)", "note": "In r²SCAN a band edge isn't well defined.", "r²SCAN": 9.87}]}]}